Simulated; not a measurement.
{"formula": "Sr2Pt4SnAs3", "space_group": "P-4m2", "property": "optical response and colour of a metal", "method": {"name": "r²SCAN", "program": "dft", "known_error": "In our tests on 21 metals, its reflectance near 633 nm missed the measured one by 4 percentage points in the median, but by 19 to 28 in copper, TiN and AuAl₂, and in an earlier test by 38 in VN."}, "notes": ["The spectrum is that of independent particles, without local fields or spin–orbit coupling. The free electrons' damping isn't calculated, but taken as 0.1 eV. The transitions between bands are smeared by 0.1 eV, and their lifetimes, which would smooth peaks and dips, are left out.", "A reflectance is a flat surface's at normal incidence, and the colour is that of its mirror reflection in daylight. They and ε are means over polarisations. The film is free-standing and has that mean ε, and the sunlight is AM1.5G. The sphere is far smaller than the wavelength, and a value for a range is a mean over photon energy.", "The lowest plasmon is taken as the first energy at which ε₁ rises through zero with an ε₂ under 2, or under 5 if that zero is sharp. The strongest peak of energy loss can lie far higher. Over 8 eV ε₁ often grazes zero, so the plasmon can be many eV wide, and another zero could have counted. Its energy hasn't been tested against measurement."], "structure": {"cell": {"a": 4.487, "c": 10.31}, "sites": [["Sr", "2g", 0, 0.5, 0.2399], ["Pt", "1a", 0, 0, 0], ["Pt", "1b", 0.5, 0.5, 0], ["Pt", "2g", 0, 0.5, 0.6365], ["Sn", "1c", 0.5, 0.5, 0.5], ["As", "1d", 0, 0, 0.5], ["As", "2g", 0, 0.5, 0.8768]], "relaxed_in": "r²SCAN", "starting_structure": "a calculated one from the Alexandria database"}, "values": {"unscreened_plasma_energy_of_free_electrons_eV": 4.23, "least_unscreened_plasma_energy_over_polarisations_eV": 3.28, "polarisation_of_plasmon_and_onset": "across c", "lowest_plasmon_eV": 14.16, "interband_onset_eV": null, "reflectance_percent": {"450 nm": 36, "550 nm": 46, "633 nm": 51, "650 nm": 53}, "permittivity_at_633_nm": {"ε1": -3.7, "ε2": 11}, "interband_ε2": {"0.5 eV": 70, "0.75 eV": 31, "1 eV": 25, "1.25 eV": 20, "1.5 eV": 16, "2 eV": 11, "3 eV": 7.9, "5 eV": 6.9}, "plasmonic_quality_−ε1/ε2_at_633_nm": 0.32, "colour_CIELAB": {"L*": 74, "a*": -1, "b*": 10, "C*": 10}, "sunlight_absorbed_by_an_opaque_piece_percent": 43, "daylight_through_a_10_nm_film_percent": 40, "width_of_hyperbolic_range_eV": 0.0, "absorption_of_a_small_sphere_in_water_um2_per_um3": {"400 to 700 nm": 24, "700 to 1350 nm": 7.4}, "mean_interband_ε2_from_800_to_2500_nm": 28}, "ground_state": {"method": "r²SCAN", "program": "dft", "energy_above_hull_meV_per_atom": 127, "magnetic_order": "none"}, "notes_on_the_results": {"notes": ["The free electrons' plasma energy is 4.23 eV (4.6 across c and 3.3 along c). The plasmon is given for light polarised across c, where the crystal conducts best. That polarisation's ε₁ first rises through zero at 2.09 eV, but with an ε₂ of 8.8 that is too damped to count as a plasmon. The lowest zero that is sharp, or has little loss, is the plasmon at 14.16 eV.", "For light polarised across c, the ε₂ of the transitions between bands is already over 1 at 0.3 eV, the lowest energy that is looked at, so no onset is given. A clear window, in which it stays under 1 just above the plasmon, is looked for only where the plasmon lies under 5 eV.", "At 633 nm, by axis, ε is −2.6 + 9.3i across c and −5.8 + 16i along c. Depending on the polarisation, it reflects 48% across c and 58% along c, a contrast of 10 points.", "The absorption of a small sphere of it in water has no strong, clear peak between 0.5 and 5 eV. The sphere's plasmon needs ε₁ near −3.5 and a small ε₂.", "From 6.86 eV to 7.91 eV, ε₁ is negative for one polarisation and positive for another, and that is the widest of several such stretches. But to count as hyperbolic it has to be larger in size than ε₂ in both, and no such range is 0.05 eV wide. Within that stretch it comes nearest at 7.78 eV, where ε is −1.1 + 6.8i across c and 1.1 + 6.8i along c."]}, "run_times": {"this_property": ["r²SCAN single point with independent-particle optics (10 atoms, 294 k-points, 147-point k-mesh for the optics, 168 bands, k·p interpolation between the k-points): 54 s on 4 vCPUs (AMD EPYC)."]}}